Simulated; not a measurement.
{"property": "migration barrier of a dopant or an impurity", "host": "TiO2", "host_structure": "rutile", "guest": "Br", "defect": "interstitial Br", "charge": 1, "unpaired_electrons": 0, "choice_of_charge": "A rough first look in r²SCAN tried the charges +1 and −1. This one was taken as the lowest of those over part of the gap. It needn't be the stable one at a given Fermi level.", "definition": "The highest point of the lowest path that was found on which the guest can travel without end in at least one direction, counted from the defect's lowest form (a form is a relaxed local minimum), at a fixed charge and spin. As for diffusion in equilibrium, the path needn't pass through that form, though a guest that starts there has to get out of it first. The guest may take a host atom's site while that atom stays beside it (within 3.3 Å for the lowest form, unless the path has a lower one, and about 4.5 Å on the way, or 0.3 Å more in the larger cell). It leaves out the energy to form the defect, and any trapping at others.", "method": "Plane-wave PAW DFT in our DFT code, on the host's r²SCAN lattice, with the supercell fixed and all atoms free. Forms were relaxed from many starts and joined by climbing-image elastic bands, in r²SCAN at 420 eV, in 72 sites with one mean-value k-point. The search then went on from its low forms and hops in 270 sites with one mean-value k-point. In all it took 93 relaxations and 88 bands in r²SCAN. r²SCAN's barrier is from single points on the deciding structures, at 520 eV with 2×2×2 k-points. HSE06's adds to each of those the change from r²SCAN to HSE06 in the 72-site cell, where both relaxed the forms and the bands. HSE06 had no search of its own. The barrier has no spin polarisation. Single points at 420 eV, with the searches' k-points, then tested the lowest form and the highest saddle against r²SCAN's triplet and, if that lay under 2.5 eV above, against a start with opposite spins. Warnings about magnetism can come from those. A charged cell has a uniform background, and no correction, which would nearly cancel in a barrier. There is no zero-point, thermal, spin–orbit or added dispersion term.", "known_errors": "Against measured barriers of interstitials, r²SCAN missed 13 in covalent semiconductors, mostly silicon, by 0.11 eV on average (at worst 0.75 too low); 5 of H, Li and He in TiO₂, SnO₂ and In₂O₃ by 0.42 eV on average (at worst 1.15 too low); and 10 loosely measured ones, most in nitrides, by 0.43 eV on average (at worst 1.15 too low). HSE06 did about as well. None was of a halogen or in HfO₂, ZrO₂ or Al₂O₃, and a measured barrier can include trapping or be along a harder direction. The search can miss a lower form or path. A second one, with other random starts and twice the effort, moved 3 of 97 barriers by over 0.1 eV. VASP, on the same structures, came within 0.02 eV of 18 r²SCAN barriers of closed-shell defects in hosts with a gap, on average, and 0.11 at worst.", "migration_barrier_eV": {"r2SCAN": 0.94, "HSE06": 1.0}, "r2SCAN_barrier_is_for_travel": "in all three dimensions, to within about 0.05 eV", "directions": {"about": "These are r²SCAN's as relaxed, and those by extent count from form A. Directions and planes are in the conventional cell, and stand for their equivalents, which together may span more dimensions than one path does. All but the lowest had a lighter search, and so are upper bounds.", "r2SCAN_barriers_by_extent_of_travel_eV": {"along [1 1 0]": 0.94, "in all three dimensions": 0.94}}, "path": {"about": "Structures and energies here are r²SCAN's as relaxed, before the final single points, and energies count from form A. A letter stands for all of a form's copies by symmetry, and a hop may be taken either way. Up to five of the lowest forms are listed, with those on the path. Other atoms than those named may lie well off their sites.", "forms": {"A": {"r2SCAN_energy_eV": 0.0, "is": "Br between the sites, with a displaced Ti atom 2.9 Å from it. Nearest to the guest are 2 O at 1.91 to 1.95 Å."}, "B": {"r2SCAN_energy_eV": 0.31, "is": "Br 0.5 Å from a site of O, with a displaced O atom 2.8 Å from it. Nearest to the guest are 3 Ti at 2.52 to 2.55 Å and 11 O at 2.69 to 3.04 Å."}, "C": {"r2SCAN_energy_eV": 0.54, "is": "Br between the sites, with a displaced Ti atom 2.8 Å from it. Nearest to the guest are 2 O at 1.93 Å."}, "D": {"r2SCAN_energy_eV": 0.6, "is": "Br on a site of O, with a displaced O atom 2.7 Å from it. Nearest to the guest are 3 Ti at 2.43 to 2.53 Å and 10 O at 2.73 to 3.01 Å."}, "E": {"r2SCAN_energy_eV": 0.63, "is": "Br 0.9 Å from a site of O, with a displaced Ti atom 2.6 Å from it. Nearest to the guest are 1 O at 1.80 Å and 1 O at 2.13 Å."}, "F": {"r2SCAN_energy_eV": 0.68, "is": "Br between the sites. Nearest to the guest are 2 O at 1.89 to 2.04 Å."}}, "hops": [{"hop": 1, "between": ["A", "E"], "largest_moves": "Ti by 2.4 Å", "r2SCAN_energies_along_it_eV": [0.0, 0.17, 0.7, 0.91, 0.87, 0.81, 0.63]}, {"hop": 2, "between": ["A", "E"], "largest_moves": "O by 1.4 Å and Br by 1.2 Å", "r2SCAN_energies_along_it_eV": [0.0, 0.45, 0.54, 0.61, 0.85, 0.63]}, {"hop": 3, "between": ["F", "A"], "largest_moves": "Ti by 1.4 Å and Br by 1.3 Å", "r2SCAN_energies_along_it_eV": [0.68, 0.94, 0.71, 0.46, 0.37, 0.05, 0.0], "is_the_highest": true}, {"hop": 4, "between": ["F", "F"], "largest_moves": "Br by 1.0 Å, O by 0.9 Å and O by 0.9 Å", "r2SCAN_energies_along_it_eV": [0.68, 0.78, 0.88, 0.78, 0.68]}], "a_sequence_of_hops_that_repeats": [1, 2, 3, 4, 3], "at_the_highest_saddle": "Nearest to the guest are 1 O at 1.86 Å and 1 O at 2.11 Å.", "in_HSE06": "Its value is from another path than this one, which comes close in r²SCAN."}, "r2SCAN_as_relaxed_by_sites_in_the_supercell_eV": {"72": 0.86, "270": 0.94, "72, for the larger cell's form and saddle": 0.79}, "structures": {"about": "The cells are the host's r²SCAN ones. The atoms are those within 4.5 Å of the guest, in Å from it, as r²SCAN relaxed them. The saddle needn't lie beside the lowest form.", "space_group": "P4_2/mnm (136)", "conventional_cell_ang": [[4.597, 0.0, 0.0], [0.0, 4.597, 0.0], [0.0, 0.0, 2.953]], "supercell_ang": [[13.791, 0.0, 0.0], [0.0, 13.791, 0.0], [0.0, 0.0, 14.767]], "lowest_form": ["Br 0.00 0.00 0.00", "O 0.32 1.44 -1.21", "O -0.33 -1.78 0.72", "Ti 1.00 -0.05 -2.30", "O -0.02 0.97 2.42", "O 2.28 -0.95 -0.97", "O -2.27 1.47 0.65", "O -0.34 -1.49 -2.36", "Ti 2.84 -0.18 0.62", "Ti -1.31 2.48 -0.85", "O 2.41 1.57 0.62", "O -2.67 -0.96 -0.81", "Ti -1.39 -2.50 -0.81", "O 2.06 -0.93 2.11", "O -0.41 3.19 0.67", "Ti -1.31 2.29 2.11", "O -2.17 1.37 -2.28", "Ti -1.34 -2.31 2.18", "O -2.65 -0.91 2.11", "Ti 0.99 0.01 3.49", "Ti -3.61 0.05 0.64", "O 2.51 1.37 -2.34", "O 0.13 0.86 -3.80", "O -0.36 -1.48 3.60", "O 0.08 -3.81 -0.86", "O -2.25 -3.29 0.64", "O 2.40 -3.29 0.63", "O -0.51 3.35 -2.41", "Ti -3.50 -0.02 -2.30", "Ti 3.33 2.45 -0.90", "O 1.92 3.72 -0.87", "Ti 3.32 -2.61 -0.91", "O 1.94 -0.92 -3.79", "O 0.07 -3.84 2.15"], "highest_saddle": ["Br 0.00 0.00 0.00", "O -0.89 1.64 0.00", "O 1.24 -1.70 0.00", "O -1.05 -1.58 -1.69", "O -1.05 -1.58 1.69", "Ti 0.46 2.04 1.54", "Ti 0.46 2.04 -1.54", "Ti -2.59 -0.24 0.00", "O 2.09 0.58 -1.53", "O 2.09 0.58 1.53", "Ti 3.02 -0.34 0.00", "O 1.42 2.74 0.00", "O -0.37 0.96 -2.92", "O -0.38 0.96 2.92", "Ti 0.40 -2.81 1.52", "Ti 0.40 -2.81 -1.52", "O -2.73 0.53 -1.64", "O -2.73 0.53 1.64", "Ti -1.75 -0.52 -2.97", "Ti -1.75 -0.52 2.97", "O -0.38 -3.67 0.00", "O 1.38 -1.81 -2.94", "O 1.38 -1.81 2.94", "O -3.31 -1.85 0.00", "O -0.84 3.46 -1.55", "O -0.84 3.46 1.55", "Ti 2.74 -0.40 -2.92", "Ti 2.74 -0.41 2.92", "O 3.70 -1.35 1.46", "O 3.70 -1.35 -1.46", "O -3.21 2.85 0.00", "O 1.37 2.82 -2.98", "O 1.37 2.82 2.98", "O 4.31 0.96 0.00"]}, "warnings_in_any_run_including_those_set_aside": {"cutoff_below_recommended": "The cutoff of 420 eV is below the recommended 500 eV.", "changed_orbitals": "An atom's p, d or f electrons moved to other orbitals or atoms between two SCF runs.", "neb_end_point": "The last end point has a residual force of 0.0963 eV/Å, so the barrier from this end point is underestimated.", "barrier_in_doubt": "The path is highest at an end point, so it has no barrier, to the accuracy of force_tolerance.", "lost_moment": "An atom or the cell lost its initial magnetic moment."}, "run_times": ["a first look at one charge, with several r²SCAN relaxations side by side, in our DFT code (73 atoms): 217 s on 16 vCPUs (AMD EPYC).", "a stretch of the search, which is many r²SCAN relaxations and elastic bands, in our DFT code, 6 runs (73 to 271 atoms): 1,855 to 7,089 s each on 16 vCPUs (AMD EPYC).", "r²SCAN single point, in our DFT code, 2 runs (73 atoms): 15 to 21 s each on 16 vCPUs (AMD EPYC).", "r²SCAN single point, at the higher cutoff and on the finer mesh, in our DFT code, 5 runs (271 atoms): 327 to 395 s each on 16 vCPUs (AMD EPYC).", "relaxations in r²SCAN and then in HSE06, in our DFT code (73 atoms): 79 s on 16 vCPUs (AMD EPYC).", "elastic bands in r²SCAN and then in HSE06, with their ends' relaxations, in our DFT code, 4 runs (73 atoms): 340 to 664 s each on 16 vCPUs (AMD EPYC).", "HSE06 single point, in our DFT code (73 atoms): 43 s on 16 vCPUs (AMD EPYC).", "r²SCAN single points that test a closed shell against spin-polarised states, in our DFT code (271 atoms): 774 s on 16 vCPUs (AMD EPYC).", "r²SCAN and HSE06 single points that test a closed shell against spin-polarised states, in our DFT code, 2 runs (73 atoms): 157 to 262 s each on 16 vCPUs (AMD EPYC)."]}